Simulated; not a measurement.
{"formula": "CdS", "space_group": "P6_3mc", "property": "point defect", "of": {"defect": "Cl on S's site", "site": ["S", "2b", "1/3", "2/3", 0.4382]}, "method": {"name": "HSE06 supercell at one k-point, with the atoms held where r²SCAN+rVV10 left them after a search in PBEsol, and corrected for its size", "program": "VASP 6.6.1, with our DFT code for the band gap and the permittivities, and pydefect 0.10.1 for the correction", "known_error": "Twenty donors' levels were 0.13 eV from measured ones on average, but the eight deeper than 0.1 eV were 0.3 off and the worst 1.2."}, "notes": ["Charges from +1 to −1 were calculated, in a supercell of 56 atoms whose images lie 11.0 Å apart. There, at one mean-value k-point, away from Γ, VASP relaxed twelve defect structures with PBEsol, and then, with r²SCAN+rVV10, the best at each charge that the defect held. A relaxation stops, often at its first step in the second functional, once it is predicted to gain under 4 meV more in the first or 8 meV in the second, and that gain is counted. One that runs out of steps may have up to 50 meV left. The size correction (after Kumagai and Oba) uses a static permittivity of 8.7 to 9.0 by axis. Of two sites it is on the one that is lowest at a charge of +1, by 0.01 eV in PBEsol. Its other charges were started only there, and on another site its levels may differ.", "Only the nearest neighbours are listed, so longer bonds may be left out.", "A shallow level's depth isn't the hybrid's own, since the model takes its mass and permittivity from the study in r²SCAN.", "The remaining notes are on the crystal's structure and ground state.", "A crystal with this formula and space group has been made, but this one began from another, predicted structure, and needn't have the same arrangement of atoms.", "The gap in r²SCAN+rVV10 is typically 20 to 30% too narrow, by our tests."], "caution": "Some of these results are doubtful; see the notes after them.", "values": {"host_band_gap_eV": 2.18, "stable_charges": [1, 0], "transition_levels": [{"charges": "+1/0", "above_valence_band_eV": 2.16, "below_conduction_band_eV": 0.03, "kind": "shallow donor"}]}, "structure": {"cell": {"a": 4.141, "c": 13.489}, "sites": [["Cd", "2a", 0, 0, 0], ["Cd", "2b", "1/3", "2/3", 0.2502], ["S", "2a", 0, 0, 0.188], ["S", "2b", "1/3", "2/3", 0.4382]], "relaxed_in": "r²SCAN+rVV10", "starting_structure": "a calculated one from the Alexandria database"}, "ground_state": {"method": "r²SCAN+rVV10", "program": "our DFT code", "energy_above_hull_meV_per_atom": 0, "magnetic_order": "none"}, "notes_on_the_results": {"notes": ["VASP then ran HSE06 on two of the defect's structures and on the perfect cell, with the atoms held. Those are the states that were stable in r²SCAN or might become so, and the hybrid hasn't tested any other charge. The valence-band top is the perfect cell's highest level, moved by r²SCAN's step from its k-point to the true top, and the gap of 2.2 eV is HSE06's by our DFT code.", "As the Fermi level rises through the gap, the defect's charge goes from +1 to 0. (+1/0) is shallow: no deeper state of its electron was found, and a hydrogen-like model with a calculated band mass of 0.16 free-electron masses binds it by roughly 0.029 eV. No negative state was found to be stable in the gap.", "Counting from the valence-band top, the study from r²SCAN+rVV10's energies, in the same gap, has (+1/0) shallow, about 0.029 eV from the conduction-band bottom by a hydrogen-like model.", "At a charge of +1, it has 4 Cd at 2.74 to 2.79 Å, where S had 4 Cd at 2.53 Å.", "In HSE06 some of the charge is in a band at a charge of 0, so that state is left out.", "At a charge of −1 the extra electrons spread widely from each of the search's usual starting structures that settled in PBEsol, whose conduction band lies too low. So four distorted starting structures were relaxed again at a k-point where that band lies 0.94 eV higher. The lowest structure that kept those electrons localised was relaxed in r²SCAN+rVV10 at the usual k-point, and kept them there too.", "These further numbers aren't settled. A state at a charge of 0 isn't counted, since some of the charge is in a band. If it is counted, then by HSE06's own states, at +1 and 0, (+1/0) lies 0.57 eV inside the conduction band. The energy of so spread an electron depends on the cell. At its one k-point, the perfect crystal's lowest empty level lies 0.91 eV above the conduction-band bottom, and the electron gains up to 0.09 eV by exchange with itself."]}, "run_times": {"this_property": ["Our DFT code, r²SCAN single point, 2 runs (8 atoms): 5 s (72 k-points) and 13 s (243 k-points) on 4 vCPUs (AMD EPYC).", "Our DFT code, r²SCAN single point with band energies, 3 runs (8 atoms): from 8 s (72 k-points, bands at 46 k-points) to 10 s (147 k-points, bands at 4 k-points) on 4 vCPUs (AMD EPYC), summing to 27 s.", "Our DFT code, HSE06 single point (8 atoms, 72 k-points): 27 s on 16 vCPUs (AMD EPYC).", "Our DFT code, r²SCAN DFPT Γ-point phonons, permittivity and Born charges with their ground state (8 atoms, 98 k-points, 300-point k-mesh for the density and further k-points of its own for the field's response): 65 s on 16 vCPUs (AMD EPYC).", "pydefect, finite-size charge corrections, 13 runs: 2 to 3 s each on 4 vCPUs, summing to 31 s.", "Its runs, timed or not, include those on the perfect crystal, and the semilocal search for the defect's structures."]}}